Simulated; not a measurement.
{"formula": "MoTe2", "space_group": "P-6m2", "property": "Raman spectrum", "method": {"name": "harmonic modes at Γ, from force constants by displacements in r²SCAN+rVV10, and Born charges and Raman tensors by perturbation theory in r²SCAN, with Placzek's formula for a powder's areas at 532 nm and 300 K, off resonance", "program": "The DFT code, with our own scripts for the modes, their symmetries and their areas", "known_error": "In our tests on 40 insulators, half of 110 measured Raman lines were met within 1.4%, and nine in ten within 7%; the line of largest area was the one that is measured strongest in 8 of 10 crystals (whose spectra we took from memory), and no efficiency was set against a measured one."}, "notes": ["Strongest means of largest area. Widths aren't calculated, and a narrow line may stand taller.", "Only a few kinds of bond are examined in naming a mode's motion, so it may also stretch others.", "Polar modes are given at their transverse frequencies, with only the Raman area that is scattered within about 15 cm⁻¹ of those. Their longitudinal and oblique waves scatter at other frequencies, and are left out of the lines, the total and the shares.", "Stability away from Γ wasn't calculated.", "The values leave out spin–orbit coupling.", "The remaining notes are on the crystal's structure and ground state.", "Without spin–orbit coupling, a narrow gap in r²SCAN+rVV10 of a compound of Sb, Te, Hg or Tl can be too wide as well as too narrow."], "caution": "Some of these results are doubtful; see the notes after them.", "structure": {"cell": {"a": 3.547, "c": 28.715}, "sites": [["Mo", "1a", 0, 0, 0], ["Mo", "1d", "1/3", "2/3", 0.5], ["Mo", "2g", 0, 0, 0.2523], ["Te", "2g", 0, 0, 0.4376], ["Te", "2h", "1/3", "2/3", 0.0624], ["Te", "2i", "2/3", "1/3", 0.1899], ["Te", "2i", "2/3", "1/3", 0.3147]], "relaxed_in": "r²SCAN+rVV10", "starting_structure": "a calculated one from the Open Quantum Materials Database"}, "values": {"lines_allowed_by_symmetry": 16, "strongest_line_cm-1": 178, "strongest_line_percent_of_area": 91, "strongest_line_efficiency_1e-9_per_cm_per_sr": 7900, "total_efficiency_1e-9_per_cm_per_sr": 8700, "lines": [{"frequency_cm-1": 11, "symmetry": "E′", "area_percent_of_strongest": null, "kinetic_energy_and_motion": "Te 73%, Mo 27%"}, {"frequency_cm-1": 13, "symmetry": "E″", "area_percent_of_strongest": null, "kinetic_energy_and_motion": "Te 73%, Mo 27%"}, {"frequency_cm-1": 19, "symmetry": "E′", "area_percent_of_strongest": null, "kinetic_energy_and_motion": "Te 73%, Mo 27%"}, {"frequency_cm-1": 23, "symmetry": "A1′", "area_percent_of_strongest": null, "kinetic_energy_and_motion": "Te 72%, Mo 28%"}, {"frequency_cm-1": 118, "symmetry": "E″", "area_percent_of_strongest": "<1", "kinetic_energy_and_motion": "Te 100%"}, {"frequency_cm-1": 119, "symmetry": "E″", "area_percent_of_strongest": "<1", "kinetic_energy_and_motion": "Te 100%"}, {"frequency_cm-1": 119, "symmetry": "E′", "area_percent_of_strongest": "<1", "kinetic_energy_and_motion": "Te 100%"}, {"frequency_cm-1": 120, "symmetry": "E″", "area_percent_of_strongest": 4, "kinetic_energy_and_motion": "Te 100%"}, {"frequency_cm-1": 174, "symmetry": "A1′", "area_percent_of_strongest": "<1", "kinetic_energy_and_motion": "Te 100%"}, {"frequency_cm-1": 176, "symmetry": "A1′", "area_percent_of_strongest": 3, "kinetic_energy_and_motion": "Te 100%"}, {"frequency_cm-1": 178, "symmetry": "A1′", "area_percent_of_strongest": 100, "kinetic_energy_and_motion": "Te 100%"}, {"frequency_cm-1": 238, "symmetry": "E′", "area_percent_of_strongest": "<1", "kinetic_energy_and_motion": "Mo 73%, Te 27%; stretches Mo–Te"}, {"frequency_cm-1": 238, "symmetry": "E″", "area_percent_of_strongest": "<1", "kinetic_energy_and_motion": "Mo 73%, Te 27%; stretches Mo–Te"}, {"frequency_cm-1": 238, "symmetry": "E′", "area_percent_of_strongest": 2, "kinetic_energy_and_motion": "Mo 73%, Te 27%; stretches Mo–Te"}, {"frequency_cm-1": 238, "symmetry": "E′", "area_percent_of_strongest": "<1", "kinetic_energy_and_motion": "Mo 73%, Te 27%; stretches Mo–Te"}, {"frequency_cm-1": 293, "symmetry": "A1′", "area_percent_of_strongest": "<1", "kinetic_energy_and_motion": "Mo 72%, Te 28%; stretches Mo–Te"}], "optical_modes_by_where_symmetry_allows_them": {"Raman": "5A1′ + 5E″", "infrared": "6A2″", "Raman and infrared": "6E′"}, "mean_electronic_permittivity": 15.18}, "measured": ["Measured on MoTe2 (2H, P63/mmc): electronic permittivity 8.4 (along c, 77 K, derived from reflectance at 1.6 um, liquid-nitrogen temperature).", "Measured on MoTe2 (2H, P63/mmc): electronic permittivity 20.3 (in the basal plane, infrared reflectivity)."], "ground_state": {"method": "r²SCAN+rVV10", "program": "dft", "energy_above_hull_meV_per_atom": 8, "magnetic_order": "none"}, "notes_on_the_results": {"notes": ["Its lines under 50 cm⁻¹ aren't counted among the strongest, in the shares or in the efficiencies. They lie close to the laser's own line, and their areas go nearly as the inverse square of an unsure frequency. As calculated, and in percent of the strongest line above 50 cm⁻¹, those areas are 4 at 11, 1 at 13, 1 at 19 and 2 at 23 cm⁻¹.", "In the vibration at 178 cm⁻¹, with the largest move of an atom taken as 0.1 Å, the first-order changes of length include +0.04 to +0.07 Å for Mo–Te (2.72 Å long).", "For the three strongest lines above 50 cm⁻¹, the sites with at least 15% of the kinetic energy are: Te1 (39%), Te4 (23%), Te3 (22%) and Te2 (16%) in the A1′ line at 178 cm⁻¹; Te1 (48%), Te4 (25%) and Te3 (24%) in the E″ line at 120 cm⁻¹; Te2 (59%) and Te1 (39%) in the A1′ line at 176 cm⁻¹. An element's sites are numbered in the structure's order.", "With a least direct gap of only 1.07 eV in r²SCAN+rVV10, the Raman strengths are rough, and in our test a gap of 1.2 eV gave ZnO the wrong strongest line. They grow fast as a gap narrows, so any error in the gap shows in them, and a laser of 2.33 eV that is near the real gap, or above it, gives other strengths, by resonance.", "The lowest frequency is too near zero to tell whether the crystal would distort, since for such a vibration a real one under 20 cm⁻¹ can't be told from an imaginary one.", "The remaining notes are on the crystal's structure and ground state.", "The crystal lies 8 meV per atom above another structure of this formula, a measured one (COD 9009147) in space group P6_3/mmc."]}, "run_times": {"this_property": ["r²SCAN+rVV10 finite-difference Γ-point phonons with their ground state (12 atoms, 162 k-points): 2.5 min on 16 vCPUs (AMD EPYC).", "r²SCAN DFPT permittivity and Born charges with their ground state (12 atoms, 162 k-points, further k-points of its own for the field's response): 43 s on 16 vCPUs (AMD EPYC).", "r²SCAN DFPT Raman tensors and χ⁽²⁾ with their ground state (12 atoms, 49 k-points, 392-point k-mesh for the density and further k-points of its own for the field's response): 4.2 min on 16 vCPUs (AMD EPYC).", "Together these used 2.0 vCPU-hours."]}}